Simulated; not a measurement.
{"formula": "RbAl(NH2)4", "space_group": "P4/n", "property": "orbital make-up of the electronic states", "method": {"name": "r²SCAN+rVV10, with Löwdin's projections of the states", "program": "our DFT code", "known_error": "In our tests on 61 crystals, our DFT code and VASP agreed within 0.05 eV on a centre and 1 point on a share nine times in ten, but another choice of orbitals often changes a share by 10 to 60% of itself, and typically moves a centre by 0.1 eV, or by 0.3 for an early metal's d and 0.7 for a metal's p."}, "notes": ["Our DFT code projects the states on free atoms' orbitals, made orthogonal by Löwdin's method, and our own script averages over energy, so counts and shares are approximate.", "A shell's centre is the mean energy of the middle 80% of its filled states, over all its element's atoms, and its marks are the means around their 10% and 90% points. Its count includes its share of the bonds, so a formally empty shell has one too.", "What a shell has below the lowest energy that is counted, as in the 2s bands of N, O and F, is left out, so its count can be short.", "Energies are from the valence-band top, and states are counted down to −12 eV, or −17 for Rb 4p. A shell may have gaps between its marks, so its centre is a mean and needn't be a level. Weight in a distant band can pull a mark far out, and the centre too.", "The shares of the highest filled and the lowest empty state are means over any states that are degenerate with them. Those within 0.3 eV can differ, since a flatter band nearby can outweigh that state.", "These states are calculated without spin–orbit coupling, which would split Rb 4p.", "The remaining notes are on the crystal's structure and ground state.", "A crystal with this formula and space group has been made, but this one began from another, predicted structure, and needn't have the same arrangement of atoms.", "The gap in r²SCAN+rVV10 is typically 20 to 30% too narrow, by our tests."], "caution": "Some of these results are doubtful; see the notes after them.", "structure": {"origin_choice": 2, "cell": {"a": 7.239, "c": 4.94}, "sites": [["Rb", "2c", 0.25, 0.25, 0.3114], ["Al", "2a", 0.25, 0.75, 0], ["N", "8g", 0.0739, 0.6592, 0.2386], ["H", "8g", 0.0405, 0.4149, 0.8109], ["H", "8g", 0.1173, 0.8854, 0.5744]], "relaxed_in": "r²SCAN+rVV10", "starting_structure": "a calculated one from the Materials Project"}, "values": {"filled_shells": {"Rb 4p": {"electrons_per_atom": 6.0, "centre_eV": -10.33, "lower_mark_eV": -10.4, "upper_mark_eV": -10.3}, "Al 3p": {"electrons_per_atom": 1.0, "centre_eV": -3.55, "lower_mark_eV": -6.0, "upper_mark_eV": -1.0}, "N 2p": {"electrons_per_atom": 4.5, "centre_eV": -3.39, "lower_mark_eV": -6.6, "upper_mark_eV": -0.5}, "H 1s": {"electrons_per_atom": 0.4, "centre_eV": -6.01, "lower_mark_eV": -7.3, "upper_mark_eV": -3.7}}, "shares_within_0.3_eV_of_the_valence_band_top_percent": {"N 2p": 96, "the rest": 4}, "shares_within_0.3_eV_of_the_conduction_band_bottom_percent": {"H 1s": 11, "N 2p": 2, "Al 3p": 1, "the rest": 86}, "shares_of_the_highest_filled_state_percent": {"N 2p": 96, "the rest": 3}, "shares_of_the_lowest_empty_state_percent": {"H 1s": 11, "the rest": 88}}, "ground_state": {"method": "r²SCAN+rVV10", "program": "our DFT code", "energy_above_hull_meV_per_atom": 0, "magnetic_order": "none"}, "notes_on_the_results": {"notes": ["The highest energy at which Rb 4p holds most of the states is −10.26 eV, and the next band begins 2.75 eV above that.", "The rest of the states lies in shells that aren't named, such as most elements' outer s, or in no orbital, as between the atoms. At the conduction-band bottom it is so large that the named shells are a poor description. Most metals' empty p shells aren't projected on, so their neighbours' counts and shares take in part of that weight.", "The remaining notes are on the crystal's structure and ground state.", "The crystal's relaxation moved far from the starting structure.", "The crystal's strongest bonds, judged by their lengths, formed layers before its relaxation, and now form a three-dimensional network."]}, "run_times": {"this_property": ["Our DFT code, r²SCAN+rVV10 single point with density of states (28 atoms, 80 k-points, 704-point k-mesh for the density of states): 20 s on 16 vCPUs (Intel Xeon)."]}}